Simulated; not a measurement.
{"formula": "CaTi2TeO8", "space_group": "C2/m", "property": "electric field gradients and quadrupole couplings", "method": {"name": "r²SCAN", "program": "dft", "known_error": "In our tests on 74 crystals, 83 quadrupole couplings of various elements lay typically 10% from the measured ones, and within 25% four times in five, though small ones can be far off."}, "notes": ["The gradients are for atoms at rest. Vzz is the tensor's principal value of largest size. A coupling is the size of eQVzz/h, for the isotope's tabulated quadrupole moment Q (Stone, IAEA, INDC(NDS)-0833, 2021). A site's number counts its element's sites in the structure's order.", "Spin–orbit coupling is left out, which can move the gradients at and beside Te. In our tests it moved some heavy elements' by next to nothing, and Bi's in Bi₂Se₃ by over half.", "The remaining notes are on the crystal's structure and ground state.", "The gap in r²SCAN is typically 20 to 30% too narrow, by our tests."], "structure": {"cell": {"a": 7.093, "b": 6.32, "c": 6.528, "beta": 96.23}, "sites": [["Ca", "2a", 0, 0, 0], ["Ti", "4i", 0.4516, 0, 0.7687], ["Te", "2c", 0, 0, 0.5], ["O", "4i", 0.2705, 0, 0.5304], ["O", "4i", 0.3267, 0, 0.9899], ["O", "8j", 0.0052, 0.2092, 0.7156]], "relaxed_in": "r²SCAN", "starting_structure": "a calculated one from the Alexandria database"}, "values": {"sites": {"Ca": {"Vzz_1e21_V_per_m2": -4.52, "asymmetry": 0.46, "isotope": "43Ca", "quadrupole_coupling_size_MHz": 4.46, "highest_NQR_line_MHz": 0.935}, "Ti": {"Vzz_1e21_V_per_m2": 5.54, "asymmetry": 0.27, "Vzz_axis": "at 40° to its shortest bond (to O)", "isotope": "49Ti", "quadrupole_coupling_size_MHz": 33.1, "highest_NQR_line_MHz": 7.04}, "Te": {"Vzz_1e21_V_per_m2": -5.63, "asymmetry": 0.62}, "O1": {"Vzz_1e21_V_per_m2": 12.3, "asymmetry": 0.39, "isotope": "17O", "quadrupole_coupling_size_MHz": 7.62, "highest_NQR_line_MHz": 2.22}, "O2": {"Vzz_1e21_V_per_m2": 1.45, "asymmetry": 0.4, "isotope": "17O", "quadrupole_coupling_size_MHz": 0.899, "highest_NQR_line_MHz": 0.262}, "O3": {"Vzz_1e21_V_per_m2": 11.4, "asymmetry": 0.2, "isotope": "17O", "quadrupole_coupling_size_MHz": 7.08, "highest_NQR_line_MHz": 2.11}}}, "ground_state": {"method": "r²SCAN", "program": "dft", "energy_above_hull_meV_per_atom": 92, "magnetic_order": "none"}, "run_times": {"this_property": ["r²SCAN single point with electric field gradients (12 atoms, 256 k-points): 17 s on 4 vCPUs (AMD EPYC)."]}}